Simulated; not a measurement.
{"formula": "Cu3O4", "space_group": "Ibam", "property": "Bader charges", "method": {"name": "r²SCAN, with Bader's analysis of the density", "program": "our DFT code", "known_error": "In our tests on over 100 crystals, our DFT code's and VASP's mean charges of an element differed by 0.01 e in the median, and by about 0.3 e at most, in perchlorates, where our DFT code's match a calculation with all the electrons."}, "notes": ["Sites are numbered by element in the order of the structure's list, and are given only where an element's atoms differ by 0.05 e or more.", "A Bader charge is not an oxidation state: in a salt it's usually smaller, and in an alloy it also counts how the atoms share the space.", "Our own script averages the atoms' charges, and gives any maximum of the density on a bond between two like atoms of a non-metal or metalloid to those atoms.", "Electrons between the atoms, as in an electride, count as an atom's unless the density has a maximum there.", "The remaining notes are on the crystal's structure and ground state.", "Without a U, r²SCAN can turn an insulating oxide or halide with moments into a metal.", "r²SCAN can give a metal moments that are too large, or that the real one lacks, and can choose the wrong order."], "structure": {"cell": {"a": 7.431, "b": 6.757, "c": 5.966}, "sites": [["Cu", "4c", 0, 0, 0], ["Cu", "8e", 0.25, 0.25, 0.25], ["O", "8g", 0, 0.1939, 0.25], ["O", "8j", 0.2444, 0.4167, 0]], "relaxed_in": "r²SCAN", "starting_structure": "a calculated one from the Alexandria database"}, "values": {"mean_charges_e": {"Cu": 1.29, "O": -0.97}, "charges_of_unlike_sites_e": {"Cu1": 1.37, "Cu2": 1.25}, "mean_basin_volumes_Å3": {"Cu": 8.9, "O": 12.1}}, "ground_state": {"method": "r²SCAN", "program": "our DFT code", "energy_above_hull_meV_per_atom": 79, "magnetic_order": "antiferromagnetic"}, "notes_on_the_results": {"notes": ["The remaining notes are on the crystal's structure and ground state.", "The crystal lies 79 meV per atom above another structure of this formula, one built by analogy with a form of Ag₃O₄, in space group P2_1/c."]}, "run_times": {"this_property": ["Our DFT code, r²SCAN single point with Bader charges (28 atoms, 360 k-points, spin-polarised): 2.6 min on 16 vCPUs (AMD EPYC)."]}}